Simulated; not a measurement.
{"formula": "VNi6Ir2", "space_group": "C2/m", "property": "Bader charges", "method": {"name": "r²SCAN, with Bader's analysis of the density", "program": "our DFT code", "known_error": "In our tests on over 100 crystals, our DFT code's and VASP's mean charges of an element differed by 0.01 e in the median, and by about 0.3 e at most, in perchlorates, where our DFT code's match a calculation with all the electrons."}, "notes": ["Sites are numbered by element in the order of the structure's list, and are given only where an element's atoms differ by 0.05 e or more.", "A Bader charge is not an oxidation state: in a salt it's usually smaller, and in an alloy it also counts how the atoms share the space.", "Our own script averages the atoms' charges, and gives any maximum of the density on a bond between two like atoms of a non-metal or metalloid to those atoms.", "Electrons between the atoms, as in an electride, count as an atom's unless the density has a maximum there.", "The values leave out spin–orbit coupling.", "The remaining notes are on the crystal's structure and ground state.", "r²SCAN can give a metal moments that are too large, or that the real one lacks, and can choose the wrong order."], "values": {"mean_charges_e": {"V": 1.28, "Ni": 0.02, "Ir": -0.7}, "charges_of_unlike_sites_e": {"Ni1": 0.07, "Ni2": 0.03, "Ni3": -0.03}, "mean_basin_volumes_Å3": {"V": 8.6, "Ni": 10.6, "Ir": 16.4}}, "structure": {"cell": {"a": 10.9, "b": 3.55, "c": 5.73, "beta": 108.8}, "sites": [["V", "2a", 0, 0, 0], ["Ni", "4i", 0.116, 0, 0.6771], ["Ni", "4i", 0.2246, 0, 0.3335], ["Ni", "4i", 0.3296, 0, 0.9984], ["Ir", "4i", 0.4444, 0, 0.6726]], "relaxed_in": "r²SCAN", "starting_structure": "a calculated one from the Alexandria database"}, "ground_state": {"method": "r²SCAN", "program": "our DFT code", "energy_above_hull_meV_per_atom": 59, "magnetic_order": "ferrimagnetic"}, "run_times": {"this_property": ["Our DFT code, r²SCAN single point with Bader charges (9 atoms, 972 k-points, spin-polarised): 70 s on 16 vCPUs (AMD EPYC)."]}}